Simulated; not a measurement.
{"formula": "CaMgPtGa", "space_group": "C2/m", "property": "relaxed structure and formation energy", "method": {"name": "r²SCAN", "program": "our DFT code", "known_error": "On alloys and other crystals with few anions or none in our tests, it missed measured formation enthalpies by 0.05 eV per atom and volumes by 1.5% on average. Its competing phases and elements may have used any of our builds. Put on one zero, their energies agreed within 0.13 meV per atom in nine of ten, but about one magnetic run in fifty ended in another state."}, "notes": ["A learned potential took the relaxation's first steps, and DFT finished it. No distortion of lower symmetry was looked for, except any that an order of spins or orbitals brings, so the crystal may be unstable against one.", "The values with spin–orbit coupling rest on a further run, with no atom moved. All the others leave it out. In our tests on six compounds, our DFT code and VASP differed by 0.01 eV per atom on average in the coupling's effect on the formation energy.", "The hull is built from a list of measured and predicted phases of these elements, in the same method. Most of those were relaxed by a learned potential and then loosely by DFT, which in a few left the potential's cell as it was.", "In our tests the cohesive energies of 22 transition metals missed by 0.4 eV per atom on average, and a compound carries its elements' errors in proportion.", "The states at the Fermi level are averaged over about 0.1 eV.", "The formation energy is relative to fcc Ca, hcp Mg, fcc Pt and α-Ga.", "Our list of phases has no other structure of this formula, so none was compared."], "structure": {"cell": {"a": 10.375, "b": 4.279, "c": 7.569, "beta": 92.5}, "sites": [["Ca", "4i", 0.064, 0, 0.2758], ["Mg", "4i", 0.3395, 0, 0.0589], ["Pt", "4i", 0.221, 0, 0.7259], ["Ga", "4i", 0.3529, 0, 0.4389]], "relaxed_in": "r²SCAN", "before_relaxation": {"source": "a calculated one from the Open Quantum Materials Database", "space_group": "C2/m", "cell": {"a": 10.395, "b": 4.283, "c": 7.633, "beta": 92.24}, "sites": [["Ca", "4i", 0.0653, 0, 0.2737], ["Mg", "4i", 0.3424, 0, 0.0573], ["Pt", "4i", 0.2211, 0, 0.7282], ["Ga", "4i", 0.3565, 0, 0.4402]]}}, "values": {"formation_energy_eV_per_atom": -0.772, "energy_above_hull_meV_per_atom": 31, "cohesive_energy_eV_per_atom": 3.85, "band_gap_eV": 0.0, "states_at_fermi_level_per_eV_per_atom": 0.48, "unenhanced_sommerfeld_coefficient_mJ_per_K2_per_mol_of_atoms": 1.14, "density_g_per_cm3": 6.51, "volume_Å3_per_atom": 20.98, "magnetic_order": "none", "formation_energy_with_spin_orbit_eV_per_atom": -0.759, "band_gap_with_spin_orbit_eV": 0.0, "states_at_fermi_level_with_spin_orbit_per_eV_per_atom": 0.46, "dimensions_of_bonding": 3, "is_polar": false, "nearest_neighbours_Å": {"Pt–Ga": 2.58, "Mg–Pt": 2.76, "Ca–Pt": 2.96}, "neighbours": {"Ca": "3 Pt (1 at 2.96 and 2 at 3.09 Å), 5 Ga (2 at 3.13, 1 at 3.19 and 2 at 3.34 Å), 5 Mg (1 at 3.36, 2 at 3.50 and 2 at 3.52 Å) and 1 Ca at 3.70 Å", "Mg": "3 Pt (1 at 2.76 and 2 at 2.78 Å), 1 Ga at 2.87 Å, 3 Mg (2 at 2.95 and 1 at 3.48 Å) and 5 Ca (1 at 3.36, 2 at 3.50 and 2 at 3.52 Å)", "Pt": "3 Ga (2 at 2.58 and 1 at 2.62 Å), 3 Mg (1 at 2.76 and 2 at 2.78 Å) and 3 Ca (1 at 2.96 and 2 at 3.09 Å)", "Ga": "3 Pt (2 at 2.58 and 1 at 2.62 Å), 1 Mg at 2.87 Å, 5 Ca (2 at 3.13, 1 at 3.19 and 2 at 3.34 Å) and 3 Ga (1 at 3.15 and 2 at 3.19 Å)"}, "lowest_mixture_of_other_formulas": [{"formula": "Ca3Pt2Ga2", "space_group": "Pbcm", "share_of_atoms": 0.525, "formation_energy_eV_per_atom": -0.936, "structure_is_from": "the Materials Project"}, {"formula": "Mg3Pt", "space_group": "P6_3cm", "share_of_atoms": 0.2, "formation_energy_eV_per_atom": -0.62, "structure_is_from": "the Materials Project"}, {"formula": "Mg2PtGa", "space_group": "P6_3/mmc", "share_of_atoms": 0.2, "formation_energy_eV_per_atom": -0.709, "structure_is_from": "OQMD"}, {"formula": "CaGa2", "space_group": "P6_3/mmc", "share_of_atoms": 0.075, "formation_energy_eV_per_atom": -0.601, "structure_is_from": "the Materials Project"}], "energy_above_that_mixture_meV_per_atom": 31}, "notes_on_the_results": {"notes": ["No moments survive from a start with parallel spins."]}, "run_times": {"relaxation_and_ground_state": ["The learned potential PET-MAD, first guess at the structure, which DFT may not use (8 atoms): 11 s on 4 vCPUs (AMD EPYC).", "Our DFT code, r²SCAN single point, 2 runs (8 atoms): 8 s (225 k-points, light settings) and 16 s (60 k-points, spin-polarised) on 4 vCPUs (AMD EPYC).", "Our DFT code, r²SCAN single point, 2 runs (8 atoms): 8 s (576 k-points) and 9 s (225 k-points, spin-polarised, light settings) on 16 vCPUs (AMD EPYC).", "Our DFT code, r²SCAN relaxation (8 atoms, 240 k-points, 6 steps): 9 s on 16 vCPUs (AMD EPYC).", "Our DFT code, r²SCAN single point with band energies (8 atoms, 288 k-points, bands at 377 k-points): 10 s on 16 vCPUs (AMD EPYC).", "Our DFT code, r²SCAN single point with density of states (8 atoms, 108 k-points, 864-point k-mesh for the density of states): 9 s on 16 vCPUs (AMD EPYC).", "Our DFT code, r²SCAN+SOC single point with density of states (8 atoms, 108 k-points, 864-point k-mesh for the density of states): 30 s on 16 vCPUs (AMD EPYC).", "Together these used 22 vCPU-minutes."]}}